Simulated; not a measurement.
{"title": "A matched pair for the selective deposition of HfO₂: Hf(NMe₂)₄, with aniline as the inhibitor, on W(110) and on crystalline HfO₂", "precursor": "Hf(NMe₂)₄ [tetrakis(dimethylamido)hafnium]", "inhibitor": "aniline", "co-reactant": "H₂O [water]", "series": ["Selective deposition: Hf(NMe₂)₄ [tetrakis(dimethylamido)hafnium], after aniline, on two surfaces. The first is bare W(110), and the second is each member in turn"], "method": "Plane-wave PAW DFT, on periodic slabs. Learned potentials quenched any glass and proposed the poses and paths, and r²SCAN+rVV10 refined the lowest, so it gives the structures, bond lengths and charges. The other functionals' energies are single points on those structures, with hybrids only where the slab has a gap. A lower pose or path may exist, and only a few sorts of first reaction were searched. On a layer those were up to three sorts at what is left of the surface, and one attack on the inhibitor.", "known_errors": "Such calculations failed our test of whether they predict a measured selectivity. A kinetic rule, which we fixed beforehand, turned their energies into a call of growth on one surface, on the other, or with no selectivity. It was right for 22 of 50 published cases (44%), where always saying “no selectivity” is right for 25. Of the 25 selective cases it got 6 and had 3 backwards, and it called 9 of the other 25 selective. Where all the functionals agreed it was right for 19 of 38. On 24 further cases it got 11, as does that same guess. This tests the slabs, the energies and that rule together, and says nothing of any one energy's accuracy. The simpler comparisons of rates that are given here weren't tested themselves, and neither they nor the methods' agreement should be read as a forecast of whether or where a film grows. Each surface is one small, ideal patch, which is taken to stay as it is. A rate is that of the most reactive site that was found, however scarce, so a face with few such sites can seem as reactive as one with many. Steps, grain boundaries, dirt, later reactions, the precursor's decomposition in the gas and the growth of nuclei are left out, so a ratio of first steps' rates isn't a film's selectivity. This method's transition states missed our check against measurements: r²SCAN+rVV10 put 18 of 19, mostly of small molecules on silicon and metals, lower against the gas than experiments do, and was off by 0.38 eV on average (76% of their mean size, or 3.7 decades in a rate at 250 °C), and rev-vdW-DF2 by 0.30 eV (59%). A second check judged r²SCAN+rVV10's mean errors by pass marks that we fixed beforehand. Its measurements are mostly of small molecules, and its desorptions mostly of weakly bound ones, near 200 K. The 55 free-energy barriers to desorption from metals were 22% off, mostly too high, which passes, but is no better than guessing one value for all (rev-vdW-DF2 was 30% off, mostly too low, and misses). Without Au and Ag r²SCAN+rVV10's error is 32%, which would miss. The 31 on bare oxides and graphite were 18% off, which passes (rev-vdW-DF2 was 29% off, and misses). The 20 prefactors of desorption were 1.5 decades off, mostly too high, which only just passes, but is no better than guessing one value for all. The 16 free-energy barriers to a first reaction on metals were 26% off, mostly too low, which misses (rev-vdW-DF2 was 26% off, mostly too low, and misses). The 14 free-energy barriers to a layer's decomposition on metals were 51% off, mostly too high, which misses, and is no better than guessing one value for all (rev-vdW-DF2 was 50% off, and misses). The worst was four times too high, in a perfect layer that left its fragments no free site, and 3 more layers gave no value. The 10 chances that a precursor reacts at a collision were 4.2 decades off, too high in 8, which misses, and is no better than guessing one value for all (rev-vdW-DF2 was 4.0 decades off, too high in 8, and misses). About half of those references are our estimates from the dose that saturates a face, whereas the calculation is for its best site. The 12 chances that H₂ or CH₄ reacts at a collision with a metal were 1.6 decades off, too high in 12, which passes (rev-vdW-DF2 was 1.0 decades off, too high in 10, and passes). The 43 full layers' densities were 27% off, which misses. On metals the outcome was right for 42 of 43 molecules that react on heating, and 18 of 27 that leave whole, which misses. Another 5 of its slowest cases hadn't ended. No rate was checked for a precursor of Mo, Ru or Hf, on a native oxide, or for any precursor on a layer.", "definitions": "Energies are electronic ones, in eV, with no zero-point term. A binding energy, a top and a reaction energy count from the surface and the molecule apart, and are negative where they lie lower. A reaction's top is its highest saddle, or what stands in for one, and its products may lie higher still. Its barrier is that top above the whole molecule's bound state, as it's given. No barrier was searched between that state and the gas or a path's start, so the desorption barrier is taken as the binding's size. A reaction's values are those of the site where its path was followed, and its product may lie lower at another. A table of the fastest reaction's rates takes each method's own fastest at each temperature. But on a layer each reaction's way in from the gas was followed too, and gives the top where it's the harder step. A layer's loss counts from the intact layer, with any co-reactant apart. It's that of one of the better-held molecules, so a weaker one may go sooner, and the last ones later. A method that has no value for it is given r²SCAN+rVV10's in the fates. Those and the uptakes are a freshly dosed layer's, before any co-reactant. A star marks what is bound to the surface, and ·H a molecule or ligand that has taken up a hydrogen.", "rates": {"about": "Rates are by transition-state theory, from each named method's energies on r²SCAN+rVV10's structures, with a value for each temperature. The spread is the range of the methods' logarithms. rev-vdW-DF2 and optB88-vdW are close kin, so their agreement shows little. Gases are ideal, with their translation, rigid rotation, symmetry number and spin. Calculated vibrations are r²SCAN+rVV10's harmonic ones, of the whole molecule and of the surface's light atoms that it engages. A small imaginary one counts as real, and any under 50 cm⁻¹ is raised to that. Estimated vibrations come from a rule of ours, which turns a gas's rigid motions into soft vibrations and is fitted to calculated ones, so their prefactors are only typical ones. On 919 calculated states, most of them outside that fit, it misses the free energy's thermal part by 12% on average (about 13-fold in a rate at 280 °C), and by far more with bulky ligands, so it's shifted to match a like calculated state where there is one. For a bulky precursor that is bonded or reacting on an insulator's layer, that shift instead comes from fits of ours to how tightly its structure is held, made on about 4,000 calculated states. With each face left out in turn, they miss those states' thermal part by 5% on average (about threefold in a rate at 250 °C). They're less sure in the most crowded states, and at a top that is no saddle. On a conductor's layer the same fits are used, and are less sure, since they were made on insulators. They're corrected there by half of their mean miss on the clean face, for that precursor or else for others. Every site is taken to cover 0.2 nm², to match the calculated one, to ignore its neighbours and to trap each molecule that strikes it while it's empty. Desorption follows from that by detailed balance. “At once” marks a constant over kT/h, about 10¹³ s⁻¹, where this theory fails and no spread is given. A reaction's rate is how fast an unreacted site is converted for good, if that were its only reaction. A product can fall back until its by-product leaves, or until a further step uses it up, which is assumed to take a second. Only the time that a site spends unreacted is counted, so a rate can exceed that step's. A layer's group that leaves as a molecule counts as lost only once it's in the gas. An H atom that splits off an arriving molecule on a metal is assumed not to return. The rate includes the wait for a molecule, so it can't exceed the collisions, and methods that all reach that limit may still differ on the barrier. Tunnelling, other conformers and a weakly bound molecule's free gliding are left out, so the spread isn't the whole error. These are single steps on an ideal face, and not rates of growth.", "celsius": [150, 250, 350], "pressures_Pa": {"precursor": 10, "inhibitor": 100, "co-reactant": 100}}, "surfaces": {"W(110)": {"is": "bare W(110)", "work_function_eV": {"r²SCAN+rVV10": 4.99}}, "crystalline HfO₂": {"is": "hydroxylated monoclinic HfO₂(-111), with 2.3 terminal OH and 2.3 bridging OH per nm²", "note": "A terminal OH can lean over to bridge two Hf at almost no change of energy, so an adsorbate can move it. On the like face of ZrO₂ every OH is bridging.", "slab's_band_edges_from_the_vacuum_eV": {"r²SCAN+rVV10": {"highest_filled": -7.01, "lowest_empty": -2.15}, "HSE06-D3(BJ)": {"highest_filled": -7.74, "lowest_empty": -1.76}}}}, "precursor_on_the_clean_surfaces": {"W(110)": {"cell": "1.13 nm², 64 atoms before the gas, 3×3 k-points and 510 eV", "whole_molecule": {"held_by": "3 bonds between its Hf and the face's W and 3 bonds between its N and the face's W", "shortest_distances_Å": {"its Hf to the face's W": 2.97, "its N to the face's W": 2.3}, "its_most_stretched_bond": "Hf–N, by 7%", "bader_charge_of_the_bound_molecule_e": -0.37, "binding_energy_eV": {"r²SCAN+rVV10": -4.02, "rev-vdW-DF2": -3.41, "optB88-vdW": -3.36, "spread": "0.66 eV (16%)"}, "vibrations": "calculated", "desorption": {"log10_prefactor_per_second_at_250_C": 23.8, "log10_rate_constant_per_second": {"r²SCAN+rVV10": [-23.7, -14.6, -8.5], "rev-vdW-DF2": [-16.6, -8.8, -3.6], "optB88-vdW": [-15.9, -8.3, -3.2], "spread": [7.8, 6.3, 5.3]}}}, "fastest_reaction_by_r²SCAN+rVV10_at_250_C": {"equation": "Hf(NMe₂)₄ → C₈H₂₃HfN₄* + H*, by C–H scission", "sort": "scission of one of its C–H bonds", "lengths_at_its_top_Å": {"C–H, parting": 1.48}, "bader_charge_of_the_gas's_atoms_at_its_end_e": -1.24, "reaction_energy_eV": {"r²SCAN+rVV10": -4.89, "rev-vdW-DF2": -4.13, "optB88-vdW": -3.96, "spread": "0.93 eV (19%)"}, "vibrations": "calculated", "log10_prefactor_per_second_at_250_C": 13.2}, "other_reactions": [{"equation": "Hf(NMe₂)₄ → Hf(NMe₂)₃* + NMe₂*", "doubts": ["Some of these results are doubtful; see the notes after them."], "r²SCAN+rVV10": {"reaction_energy_eV": -4.24}, "notes_on_the_results": {"doubts": ["At 250 °C its product mostly falls back.", "One of its bonds parts where no saddle was located, so its saddle is that of another stage."]}}]}, "crystalline HfO₂": {"cell": "1.31 nm², 126 atoms before the gas, 1×1 k-points and 540 eV", "whole_molecule": {"held_by": "2 bonds between its Hf and the face's O, 2 bonds between its N and the face's Hf and 1 hydrogen bond between its N and the face's H", "shortest_distances_Å": {"its Hf to the face's O": 2.14, "its N to the face's Hf": 2.35, "its N to the face's H": 1.75}, "its_most_stretched_bond": "Hf–N, by 15%", "bader_charge_of_the_bound_molecule_e": 0.11, "binding_energy_eV": {"r²SCAN+rVV10": -3.12, "rev-vdW-DF2": -2.41, "optB88-vdW": -2.79, "HSE06-D3(BJ)": -3.15, "ωB97M-V": -3.34, "spread": "0.93 eV (30%)"}, "vibrations": "calculated", "desorption": {"log10_prefactor_per_second_at_250_C": 25.3, "log10_rate_constant_per_second": {"r²SCAN+rVV10": [-9.8, -3.1, 1.5], "rev-vdW-DF2": [-1.2, 3.9, 7.3], "optB88-vdW": [-5.8, 0.2, 4.2], "HSE06-D3(BJ)": [-10.2, -3.4, 1.2], "ωB97M-V": [-12.4, -5.2, -0.3], "spread": [11.2, 9.1, 7.6]}}}, "fastest_reaction_by_r²SCAN+rVV10_at_250_C": {"equation": "O–H* + Hf(NMe₂)₄ → O–Hf(NMe₂)₃* + HNMe₂", "sort": "exchange of its NMe₂ with the face's O–H", "lengths_at_its_top_Å": {"O–H, parting": 1.17, "H–N, forming": 1.37, "Hf–O, forming": 2.15}, "reaction_energy_with_the_by_product_in_the_gas_eV": {"r²SCAN+rVV10": -2.72, "rev-vdW-DF2": -2.19, "optB88-vdW": -2.45, "HSE06-D3(BJ)": -2.83}, "the_same_with_the_product_settled_to_a_lower_form_which_the_rates_do_not_use_eV": {"r²SCAN+rVV10": -3.52, "rev-vdW-DF2": -2.95, "optB88-vdW": -3.2, "HSE06-D3(BJ)": -3.66, "ωB97M-V": -3.7, "spread": "0.75 eV (21%)"}, "vibrations": "calculated", "log10_prefactor_per_second_at_250_C": 12.7}, "other_reactions": [{"equation": "Hf(NMe₂)₄ → Hf(NMe₂)₃* + NMe₂*, with further changes of bonds", "doubts": ["Some of these results are doubtful; see the notes after them."], "r²SCAN+rVV10": {"reaction_energy_eV": -4.46}, "notes_on_the_results": {"doubts": ["Bonds other than its own changed too, and the energies include that.", "Its reaction energy is that of a lower form of the product, to which no way was calculated."]}}, {"equation": "Hf(NMe₂)₄ → HfC₆H₁₈N₃* + C₂H₆N(H)*, with what it took from the face in brackets", "doubts": ["Its top is the highest structure on the lowest way through all that DFT's search calculated, and may be no true saddle.", "Some of these results are doubtful; see the notes after them."], "r²SCAN+rVV10": {"reaction_energy_eV": -4.97}, "notes_on_the_results": {"doubts": ["Its reaction energy is that of a lower form of the product, to which no way was calculated."]}}]}}, "inhibitor_on_the_clean_surfaces": {"W(110)": {"cell": "1.13 nm², 64 atoms before the gas, 3×3 k-points and 510 eV", "whole_molecule": {"held_by": "10 bonds between its C and the face's W and 1 bond between its N and the face's W", "shortest_distances_Å": {"its C to the face's W": 2.19, "its N to the face's W": 2.28}, "its_most_stretched_bond": "C–C, by 6%", "bader_charge_of_the_bound_molecule_e": -1.12, "binding_energy_eV": {"r²SCAN+rVV10": -3.68, "rev-vdW-DF2": -3.2, "optB88-vdW": -2.91, "spread": "0.77 eV (21%)"}, "vibrations": "calculated", "desorption": {"log10_prefactor_per_second_at_250_C": 19.5, "log10_rate_constant_per_second": {"r²SCAN+rVV10": [-24.6, -16.1, -10.4], "rev-vdW-DF2": [-18.8, -11.5, -6.5], "optB88-vdW": [-15.3, -8.7, -4.2], "spread": [9.3, 7.4, 6.2]}}}, "fastest_reaction_by_r²SCAN+rVV10_at_250_C": {"equation": "aniline → NHPh* + H*, by N–H scission", "doubts": ["Some of these results are doubtful; see the notes after them."], "sort": "scission of its N–H bond", "lengths_at_its_top_Å": {"N–H, parting": 1.38}, "bader_charge_of_the_gas's_atoms_at_its_end_e": -1.82, "reaction_energy_eV": {"r²SCAN+rVV10": -3.94, "rev-vdW-DF2": -3.4, "optB88-vdW": -3.14, "spread": "0.80 eV (20%)"}, "vibrations": "calculated", "log10_prefactor_per_second_at_250_C": 13.5, "notes_on_the_results": {"doubts": ["By r²SCAN+rVV10 at 250 °C its H could return within a second, so its rate holds only if that H is carried off.", "Its reaction energy is that of a lower form of the product, to which no way was calculated."]}}, "other_reactions": [{"equation": "aniline → C₆H₆N* + H*, by C–H scission", "r²SCAN+rVV10": {"reaction_energy_eV": -3.82}}]}, "crystalline HfO₂": {"cell": "1.31 nm², 126 atoms before the gas, 1×1 k-points and 540 eV", "whole_molecule": {"held_by": "1 bond between its N and the face's Hf and 1 hydrogen bond between its H and the face's O", "shortest_distances_Å": {"its N to the face's Hf": 2.41, "its H to the face's O": 1.93}, "bader_charge_of_the_bound_molecule_e": 0.06, "binding_energy_eV": {"r²SCAN+rVV10": -1.69, "rev-vdW-DF2": -1.47, "optB88-vdW": -1.66, "HSE06-D3(BJ)": -1.76, "ωB97M-V": -1.82, "spread": "0.35 eV (21%)"}, "vibrations": "calculated", "desorption": {"log10_prefactor_per_second_at_250_C": 18.1, "log10_rate_constant_per_second": {"r²SCAN+rVV10": [-0.6, 3.0, 5.4], "rev-vdW-DF2": [2.0, 5.1, 7.1], "optB88-vdW": [-0.2, 3.3, 5.7], "HSE06-D3(BJ)": [-1.4, 2.3, 4.8], "ωB97M-V": [-2.1, 1.7, 4.3], "spread": [4.1, 3.4, 2.8]}}}, "fastest_reaction_by_r²SCAN+rVV10_at_250_C": {"equation": "OH* + aniline → NHPh* + H₂O", "doubts": ["Some of these results are doubtful; see the notes after them."], "sort": "condensation of its N–H with the face's O–H group", "lengths_at_its_top_Å": {"N–H, parting": 1.66, "H–O, forming": 1.06, "Hf–N, forming": 2.27}, "reaction_energy_with_the_by_product_in_the_gas_eV": {"r²SCAN+rVV10": 0.19, "rev-vdW-DF2": 0.25, "optB88-vdW": 0.17, "HSE06-D3(BJ)": 0.02, "ωB97M-V": 0.16, "spread": "0.23 eV (121%)"}, "desorption_barrier_of_the_by_product_eV": {"r²SCAN+rVV10": 1.19, "rev-vdW-DF2": 1.03, "optB88-vdW": 1.07, "HSE06-D3(BJ)": 1.09, "ωB97M-V": 1.12, "spread": "0.16 eV (13%)"}, "vibrations": "calculated and estimated", "log10_prefactor_per_second_at_250_C": 13.8, "notes_on_the_results": {"doubts": ["Its top has no imaginary vibration among the atoms that were moved, so it's very flat, or needs more of the face to move.", "A path with a saddle 0.26 eV lower was passed over, for its poorer product or its other stages."]}}, "other_reactions": [{"equation": "aniline → NHPh* + H*, by N–H scission", "doubts": ["Some of these results are doubtful; see the notes after them."], "r²SCAN+rVV10": {"reaction_energy_eV": -0.99}, "notes_on_the_results": {"doubts": ["At 250 °C its product mostly falls back.", "Bonds changed as its surface was relaxed, so that may differ from its description.", "Its reaction energy is that of a lower form of the product, to which no way was calculated."]}}]}}, "inhibitor_layers": {"W(110)": {"form": "a layer of C₆H₆N from aniline, held by N–W and C–W bonds (aniline → C₆H₆N* + ½ H₂)", "molecules_in_the_cell": 4, "molecules_per_nm2": 2.7, "height_Å": 3.5, "bonds_to_the_face": {"N–W": {"for_each_molecule": 2.0, "mean_Å": 2.21}, "C–W": {"for_each_molecule": 6.0, "mean_Å": 2.4}}, "share_of_the_face_hidden_from_above": 0.9, "widest_opening_from_above_Å": 1.9, "widest_opening_with_one_missing_Å": 4.2, "energy_of_adding_the_first_eV": {"r²SCAN+rVV10": -3.16, "rev-vdW-DF2": -2.84, "optB88-vdW": -2.62, "spread": "0.54 eV (17%)"}, "loss_by_H₂O": {"equation": "C₆H₆N* + H₂O → aniline + OH*", "doubts": ["Some of these results are doubtful; see the notes after them."], "note": "In r²SCAN+rVV10 its top is crossed far faster than this, and the rate is set by the escape of what leaves.", "vibrations": "calculated", "notes_on_the_results": {"doubts": ["The layer is crowded, in that its weakest molecule gains 1.6 eV less than a lone one in r²SCAN+rVV10. Any one molecule's loss can relieve that, so a fast loss may only thin the layer."]}}}, "crystalline HfO₂": {"form": "a layer of C₆H₆N from aniline, held by N–Hf bonds, in place of some of the face's OH (aniline + OH* → C₆H₆N* + H₂O)", "molecules_in_the_cell": 6, "molecules_per_nm2": 4.6, "height_Å": 4.6, "bonds_to_the_face": {"N–Hf": {"for_each_molecule": 1.5, "mean_Å": 2.23}}, "hydrogen_bonds": {"its N–H to the face's O": {"for_each_molecule": 0.5, "mean_Å": 2.3}}, "share_of_the_face_hidden_from_above": 0.99, "widest_opening_from_above_Å": 0.2, "widest_opening_with_one_missing_Å": 1.9, "energy_of_adding_the_first_eV": {"r²SCAN+rVV10": 0.13, "rev-vdW-DF2": 0.24, "optB88-vdW": 0.12, "HSE06-D3(BJ)": -0.04, "ωB97M-V": 0.02, "spread": "0.28 eV (215%)"}, "notes_on_the_results": {"doubts": ["At 200 °C, with the inhibitor at 100 Pa and what it gives off at 0.1 Pa, this layer's free energy is about 1.2 eV a cell above that of a layer of 3 molecules, by r²SCAN+rVV10 and a lone molecule's thermal terms. So it would fill only with more of the inhibitor, or less of that gas."]}}}, "precursor_on_a_full_layer": {"W(110)": {"cell": "1.48 nm², with 136 atoms in the slab and its layer, 2×2 k-points and a cutoff of 510 eV", "whole_molecule": {"held_by": "no bond or hydrogen bond, going by distances", "shortest_distances_Å": {"its H to an inhibitor's H": 2.1}, "height_of_its_Hf_above_the_undisturbed_layer's_highest_heavy_atom_Å": 1.7, "bader_charge_of_the_bound_molecule_e": -0.01, "binding_energy_eV": {"r²SCAN+rVV10": -0.97, "rev-vdW-DF2": -0.82, "optB88-vdW": -1.12, "spread": "0.30 eV (31%)"}, "vibrations": "estimated", "desorption": {"log10_prefactor_per_second_at_250_C": 19.1, "log10_rate_constant_per_second": {"r²SCAN+rVV10": [8.8, 10.8, 12.1], "rev-vdW-DF2": [10.6, 12.3, "at once"], "optB88-vdW": [7.1, 9.4, 11.0], "spread": [3.5, 2.9, null]}}}, "fastest_reaction_by_r²SCAN+rVV10_at_250_C": {"equation": "Hf(NMe₂)₄ → C₈H₂₃HfN₄* + H*, by C–H scission", "doubts": ["Some of these results are doubtful; see the notes after them."], "sort": "scission of one of its C–H bonds", "lengths_at_its_top_Å": {"C–H, parting": 1.63}, "reaction_energy_eV": {"r²SCAN+rVV10": -0.86, "rev-vdW-DF2": -0.47, "optB88-vdW": -0.64, "spread": "0.39 eV (45%)"}, "vibrations": "estimated", "log10_prefactor_per_second_at_250_C": 11.6, "notes_on_the_results": {"doubts": ["By r²SCAN+rVV10 at 250 °C its H could return within a second, so its rate holds only if that H is carried off.", "Its saddle wasn't followed down to the reactants and the products.", "The search moved inhibitors by up to 1.9 Å across the face, and the energies include that. No barrier to those moves was calculated, so the layer may block more than this shows."]}}, "other_reactions": [{"equation": "Hf(NMe₂)₄ → Hf(NMe₂)₃* + NMe₂*", "doubts": ["Some of these results are doubtful; see the notes after them."], "r²SCAN+rVV10": {"reaction_energy_eV": -0.54}, "notes_on_the_results": {"doubts": ["At 250 °C its product mostly falls back.", "The search moved inhibitors by up to 2.3 Å across the face, and the energies include that. No barrier to those moves was calculated, so the layer may block more than this shows."]}}, {"equation": "[C₆H₅N]H* + Hf(NMe₂)₄ → [C₆H₅N]Hf(NMe₂)₃* + HNMe₂, where the inhibitor's group is in square brackets", "r²SCAN+rVV10": {"reaction_energy_with_the_by_product_in_the_gas_eV": -0.62}}]}}, "precursor_on_a_layer_with_one_molecule_missing": {"W(110)": {"cell": "1.48 nm², with 123 atoms in the slab and its layer, 2×2 k-points and a cutoff of 510 eV", "whole_molecule": {"held_by": "hydrogen bonding of its N to an inhibitor's H", "shortest_distances_Å": {"its N to an inhibitor's H": 2.35}, "height_of_its_Hf_above_the_undisturbed_layer's_highest_heavy_atom_Å": 2.6, "bader_charge_of_the_bound_molecule_e": -0.05, "binding_energy_eV": {"r²SCAN+rVV10": -1.08, "rev-vdW-DF2": -0.88, "optB88-vdW": -1.17, "spread": "0.29 eV (27%)"}, "vibrations": "estimated", "desorption": {"log10_prefactor_per_second_at_250_C": 19.1, "log10_rate_constant_per_second": {"r²SCAN+rVV10": [7.6, 9.8, 11.3], "rev-vdW-DF2": [10.0, 11.7, 12.9], "optB88-vdW": [6.4, 8.9, 10.5], "spread": [3.6, 2.8, 2.4]}}}, "fastest_reaction_by_r²SCAN+rVV10_at_250_C": {"equation": "[C₆H₅N]H* + Hf(NMe₂)₄ → [C₆H₅N]Hf(NMe₂)₃* + HNMe₂, where the inhibitor's group is in square brackets", "sort": "an attack at the inhibitor's own N–H", "lengths_at_its_top_Å": {"N–H, parting": 1.43, "H–N, forming": 1.23, "Hf–N, forming": 3.92}, "reaction_energy_with_the_by_product_in_the_gas_eV": {"r²SCAN+rVV10": -1.25, "rev-vdW-DF2": -0.98, "optB88-vdW": -1.15, "spread": "0.27 eV (22%)"}, "desorption_barrier_of_the_by_product_eV": "The products lie under 0.1 eV higher apart than where the path ended, which may be a strained state.", "vibrations": "estimated", "log10_prefactor_per_second_at_250_C": 11.6}, "other_reactions": [{"equation": "Hf(NMe₂)₄ → C₈H₂₃HfN₄* + H*, by C–H scission", "r²SCAN+rVV10": {"reaction_energy_eV": -1.73}}]}, "crystalline HfO₂": {"note": "These take the layer as given, though r²SCAN+rVV10 doesn't show it to stay at 150 °C.", "cell": "1.31 nm², with 181 atoms in the slab and its layer, 1×1 k-points and a cutoff of 540 eV", "not_searched": ["The clean face's reaction Hf(NMe₂)₄ → HfC₆H₁₈N₃* + C₂H₆N(H)*, with what it took from the face in brackets wasn't searched here."], "whole_molecule": {"held_by": "no bond or hydrogen bond, going by distances", "shortest_distances_Å": {"its Hf to an inhibitor's H": 3.07}, "height_of_its_Hf_above_the_undisturbed_layer's_highest_heavy_atom_Å": 2.9, "bader_charge_of_the_bound_molecule_e": 0.0, "binding_energy_eV": {"r²SCAN+rVV10": -0.75, "rev-vdW-DF2": -0.61, "optB88-vdW": -0.95, "HSE06-D3(BJ)": -0.8, "ωB97M-V": -0.87, "spread": "0.34 eV (45%)"}, "vibrations": "estimated", "desorption": {"log10_prefactor_per_second_at_250_C": 19.1, "log10_rate_constant_per_second": {"r²SCAN+rVV10": [11.5, 13.0, "at once"], "rev-vdW-DF2": ["at once", "at once", "at once"], "optB88-vdW": [9.1, 11.0, 12.3], "HSE06-D3(BJ)": [10.8, 12.4, "at once"], "ωB97M-V": [10.0, 11.8, 12.9]}}}}}, "comparison": {"about": "These are calculated steps on ideal slabs, and no forecast of whether or where a film grows, even where the methods agree. A rule that we built on such steps called 22 of 50 published cases of selective deposition rightly (44%), where always saying “no selectivity” gets 25. What follows comes from the same states as the rates above. The precursor's uptake is how often an empty site gains it for at least a second. Where the bound molecule stays that long, every collision is assumed to count, less any that a calculated saddle before that state turns back. Otherwise it's the collisions times the chance of its likeliest reaction that leaves its central atom there. It has a range where a product can fall back or carry that atom off, or where the whole molecule, if it ignored its neighbours, would fill most sites but leaves within a second, as the further step that uses that state up takes a second or no time. Where r²SCAN+rVV10 has a by-product leave within that second, its calculated exit is the further step, and gives no range. By our own criterion the inhibitor stays where a lone molecule takes the layer's form within 100 s at 100 Pa, and then can't return to the gas within a second. A form that loses an H to a metal, or an acidic one to a bare metallic nitride's N or a metal's adsorbed O (whose hop to the metal is assumed), stays instead unless it's over 0.2 eV uphill in free energy, with that H adsorbed or gone as H₂ at 0.1 Pa, and always where we lack the H's energy. The layer is then taken to be complete, unless heat removes one of its molecules, or takes one over the top of a scission on a metal (other than a β hydrogen's), within a second, which may only thin it, and the precursor then has no rate. Nor has it where a form that wouldn't last crosses such a top, or loses one of two fragments other than H, sooner than it returns to the gas. Otherwise, where no form stays the surface is taken to be clean, though a few molecules may still break there, and where only another form does, whose layer wasn't calculated, the precursor has no rate. A layer is full by our own cut-off on what a further molecule gains, and a missing molecule's site is as it was before the inhibitor came. Further bonds, cross-links and reactions of a molecule's leftover ligands are left out, and only a few sorts of loss were searched. A form that has given off a by-product is assumed not to return, though on a hydroxylated oxide it might, by taking a neighbouring OH's proton.", "the_inhibitor's_fate": {"W(110)": {"note": "These leave out its decomposition, which has no calculated rate.", "r²SCAN+rVV10": ["stays unless it decomposes", "stays unless it decomposes", "stays unless it decomposes"], "rev-vdW-DF2": ["stays unless it decomposes", "stays unless it decomposes", "stays unless it decomposes"], "optB88-vdW": ["stays unless it decomposes", "stays unless it decomposes", "stays unless it decomposes"]}, "crystalline HfO₂": {"note": "These leave out its decomposition, which has no calculated rate.", "r²SCAN+rVV10": ["stays in another form", "stays but may not fill its layer", "stays but may not fill its layer"], "rev-vdW-DF2": ["reacts too slowly to stay", "stays but may not fill its layer", "stays but may not fill its layer"], "optB88-vdW": ["stays in another form", "stays but may not fill its layer", "stays but may not fill its layer"], "HSE06-D3(BJ)": ["stays in another form", "stays but may not fill its layer", "stays but may not fill its layer"], "ωB97M-V": ["stays in another form", "stays but may not fill its layer", "stays but may not fill its layer"]}}, "log10_of_the_precursor's_uptake_on_W(110)_over_that_on_crystalline HfO₂": {"without the inhibitor": {"r²SCAN+rVV10": [0.0, 0.0, 0.0], "rev-vdW-DF2": [0.0, 0.0, 0.0], "optB88-vdW": [0.0, 0.0, 0.0], "spread": [0.0, 0.0, 0.0]}}, "at_250_C": {"the inhibitor": "By r²SCAN+rVV10, on W(110) the inhibitor stays unless it decomposes, and on crystalline HfO₂ it stays but may not fill its layer. On W(110) no rate is given for the layer's loss by heat. On crystalline HfO₂ the full layer's free energy is about 1.2 eV a cell above that of 3 of its 6 molecules, with its by-product at 0.1 Pa, so it may not fill. On crystalline HfO₂ no rate is given for the layer's loss by heat or H₂O.", "without the inhibitor": "By r²SCAN+rVV10, on W(110) the precursor binds by 4.0 eV and stays, and is assumed to be taken up at every collision, which is an upper limit, as any barrier on its way in is left out. On crystalline HfO₂ the precursor binds by 3.1 eV and stays, and is assumed to be taken up at every collision, which is an upper limit, as any barrier on its way in is left out. Its calculated uptake is within tenfold on the two by all 3 methods. It's over 1 s⁻¹ on both by all 3 methods."}}, "run_times": {"about": "Measured hours of all the calculations that this pair draws on, most of which other records share. A card is a GPU.", "programs": ["dft", "dft", "PET-MAD-S 1.6.0", "simple-dftd3 1.7"], "r²SCAN+rVV10": {"core_hours": 1508.69}, "rev-vdW-DF2": {"core_hours": 162.49}, "optB88-vdW": {"core_hours": 175.83}, "HSE06-D3(BJ)": {"core_hours": 274.62, "card_hours": 0.01}, "ωB97M-V": {"core_hours": 605.85, "card_hours": 0.01}, "searches, and other runs": {"core_hours": 686.97, "card_hours": 0.4}}}